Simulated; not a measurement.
{"title": "Condensation, on amorphous SiO₂ with 4.1 OH per nm²: first LaCp₃ binds at O–H and loses Cp as CpH; then H₂O replaces the grafted group's Cp with OH, releasing CpH (twice); and in this step the grafted group loses OH as H₂O to another O–H", "sort": "condensation", "process": "Steps of this sort occur in a film's cross-linking during atomic layer deposition. These molecules and this surface are one of many combinations that were calculated for comparison, and need not be a working process.", "equation": "O–H* + O–La(OH)₂* → (O)₂La(OH)* + H₂O", "notation": "A star marks what is bound to the surface. The atoms before a grafted atom count the surface's hydrogens that its ligands have taken, and it may be bonded to more. Cp is cyclopentadienyl.", "surface": "amorphous SiO₂ with 4.1 OH per nm², carrying the product of O–H* + LaCp₃ → O–La(C₅H₅)₂* + CpH, and then of O–La(C₅H₅)₂* + H₂O → O–La(C₅H₅)(OH)* + CpH, and then of O–La(C₅H₅)(OH)* + H₂O → O–La(OH)₂* + CpH. Its La atom is bonded to two O and three OH of the face's own", "molecules": ["LaCp₃, tris(cyclopentadienyl)lanthanum", "H₂O, water"], "series": [{"series": "on several surfaces: first LaCp₃ binds at X–H and loses Cp as CpH; then H₂O replaces the grafted group's Cp with OH, releasing CpH (twice); and in this step the grafted group loses OH as H₂O to another X–H", "what_changes": "the surface", "here": "amorphous SiO₂ with 4.1 OH per nm²"}, {"series": "on amorphous SiO₂ with 4.1 OH per nm²: first M(C₅H₅)₃ binds at O–H and loses Cp as CpH; then H₂O replaces the grafted group's Cp with OH, releasing CpH (twice); and in this step the grafted group loses OH as H₂O to another O–H", "what_changes": "the central atom M", "here": "La"}], "method": {"slab": "The slab was cut from a glass that the learned potential PET-MAD-S 1.6 quenched from the melt, and that r²SCAN+rVV10 relaxed to zero stress. Its lower part is held, and the cut bonds there are capped with H or OH. That potential chose which silanols to condense, and annealed the top, and r²SCAN+rVV10 then chose among several forms. This is one patch of 1.5 nm² of one glass, whose sites differ from each other and from other patches'. It has strained small rings, and hollows about 5 Å deep. The first exchange was kept to silanols with another Si's within 3.2 Å, so that a second is in reach. For this record DFT relaxed all but the 34 held atoms of the slab's 105 (LaSi₂₉H₁₃O₆₂), in a periodic cell of 12.05 by 12.04 Å at 91° (1.45 nm²) that is 25 Å high. Any DFT that went into making the slab beforehand, as for its lattice constants, was done in our DFT code, another plane-wave PAW code.", "dft": "Plane-wave PAW DFT in VASP 6.6.1, with a cutoff of 500 eV, the Γ point alone, Gaussian smearing of 0.01 eV and a dipole correction. Each gas is one molecule in a box, at the same cutoff. The PAW datasets are VASP's H_GW, La_GW, O_GW_new and Si, whose projectors are applied in real space on slabs. Structures were converged on r²SCAN+rVV10's own forces, to 0.03 eV/Å unless a doubt says otherwise, by our optimiser, in which a learned potential only chooses the next point. Each energy is then a single point from a fresh start, with its total moment held at a whole number. Where a closed shell on a slab had orbitals that polarise easily, or a narrow gap, a start with opposed moments was tried too, and a triplet if that won, if the gap was narrow or, in r²SCAN+rVV10, if one atom had filled and empty levels close together. A molecule with a small gap was tried at other total moments. Other methods began from r²SCAN+rVV10's moments, and on a slab kept an open shell's total. The lowest state is given, and that search can miss a lower one. The values in HSE06-D3(BJ), rev-vdW-DF2 and RPBE are such single points on r²SCAN+rVV10's structures, and not those methods' own minima or saddles. RPBE has no dispersion term, so can put a state that dispersion binds, as it does a large adsorbed molecule, far too high. Short launches in RPBE start each run, seed its spins, and print the charges of r²SCAN+rVV10's orbitals, which they then hold still. Their energies and forces, of which VASP can warn, aren't used.", "search": "Paths were searched with the potential PET-MAD (PET-MAD-S 1.6, learned from r²SCAN without spin), with D3(BJ) added. From 10 choices of reacting atoms it relaxed 215 poses with the bonds half made, tried to climb from 32 of them to saddles, and drove the bonds from 20 other starts, and found 41 paths, repeats included. The choices were of these sorts: at an OH bonded to one La and one Si, with that group's own hydrogen; at an OH bonded to one Si, with that group's own hydrogen; at an OH bonded to one La and one Si, with the proton of a neighbour, an OH bonded to one Si. A second learned potential made 168 further searches for saddles. 6 of the lowest paths were then tried in DFT. The record gives one that runs downhill from the gas if there is one, and otherwise the lowest, preferring those without side reactions. Each saddle has a negative curvature in DFT, and was followed down on both sides. A lower path, or another reaction altogether, may exist.", "clusters": "A value “on a cluster” is the slab's in HSE06-D3(BJ), plus the named method's less HSE06-D3(BJ)'s on H15LaO9Si4, which is cut from each structure around the reacting atoms, with H on its 10 cut bonds. A gas is its own cluster. Those runs are PySCF's, all-electron and scalar-relativistic (X2C), with density fitting and no counterpoise correction. The functionals are in x2c-TZVPPall with added diffuse functions, and the VV10 and rVV10 terms are evaluated on densities that were converged without them. Whatever the cluster leaves out, such as most of a molecule's binding by dispersion, stays the hybrid's. As a test of the cut, the change from r²SCAN+rVV10 to HSE06-D3(BJ) in the reaction energy differs by 0.01 eV between cluster and slab, or 3% of that value. In six other cases, ωB97M-V's values on a cluster lay a mean 0.07 eV (6%) from its values on the whole slab in our DFT code, mostly binding more, and 0.19 eV (25%) for one adsorption.", "zero_point_terms": "They are harmonic, from the vibrations of 7 atoms at and around the reacting bonds, with all the others held. Each is for r²SCAN+rVV10's own states, and needn't suit a method whose value is between others. DFT's are from central differences of 0.03 Å, which soften the turning of an X–H, so that a free H₂'s or HF's reads up to about 200i cm⁻¹. "}, "known_errors": ["This sort of step hasn't been checked against measurements. Where 17 of our saddles' energies from the gas were set against experiments, mostly for small molecules on silicon and metals, r²SCAN+rVV10 was off by 0.38 eV on average (70% of their mean size), and too low in 16. On the same structures the error was 0.30 eV (55%) in rev-vdW-DF2, 0.28 eV (51%) in RPBE. These checks, and any counts of repeated searches, are from calculations in our DFT code, another code. On our DFT code's structures for 81 cases, VASP's barriers and energies differed from that code's by a mean 0.016 eV in r²SCAN+rVV10 (1.4% of their mean size), by 0.009 eV or less in HSE06-D3(BJ) and RPBE (under 1%), and by 0.031 eV in rev-vdW-DF2 (3%). In the 38 quickest of 64 cases that were repeated whole, r²SCAN+rVV10's values differed by a median 0.013 eV (1%). But three of those searches ended with another path or site, and had values up to fourfold, or 1.5 eV, apart.", "In 97 random steps of this kind, searched with one potential, a second search with twice the tries found a path more than 0.1 eV lower, or one with no barrier, in 16, where barriers averaged 0.9 eV. Three slower ones hadn't ended, and neither search can find a mechanism that wasn't among its routes.", "In our DFT code, a finer k-mesh moved barriers and reaction energies by under 0.01 eV on average (under 1%), and by 0.17 eV at most.", "Energies are electronic ones, extrapolated to no smearing, with no zero-point, thermal or entropy terms and no spin–orbit coupling. They hold for this slab and coverage, and the slab's size wasn't varied for this case."], "doubts": ["Some of these results are doubtful; see the notes after them."], "reacting_bonds": {"site_and_mechanism": "at an OH bonded to one La and one Si, with that group's own hydrogen", "bonds_to_form": ["H95–O100"], "bonds_to_break": ["O98–H95"], "bonds_free_to_break_or_stay": ["La99–O100"]}, "outcome": "One saddle was found on the path. The path's largest rise is from the path's end to the products apart.", "values": [{"quantity": "barrier", "definition": "The energy of the saddle less that of the path's start.", "eV": {"r²SCAN+rVV10": 0.03, "HSE06-D3(BJ)": 0.05, "rev-vdW-DF2": 0.03, "RPBE": 0.08, "ωB97M-V on a cluster": 0.09}, "agreement": "The slab's 3 methods with dispersion span 0.02 eV.", "zero_point_term_to_add_eV": {"r²SCAN+rVV10": -0.08}}, {"quantity": "reverse barrier", "definition": "The energy of the saddle less that of the path's end.", "eV": {"r²SCAN+rVV10": 0.22, "HSE06-D3(BJ)": 0.23, "rev-vdW-DF2": 0.21, "RPBE": 0.29, "ωB97M-V on a cluster": 0.26}, "agreement": "The slab's 3 methods with dispersion span 0.02 eV, or 9% of r²SCAN+rVV10's value.", "zero_point_term_to_add_eV": {"r²SCAN+rVV10": -0.11}}, {"quantity": "largest rise", "definition": "Each method's own largest rise from one state to a later one, between the reactants and the products, among the states that it calculated. In r²SCAN+rVV10 it's from the path's end to the products apart.", "eV": {"r²SCAN+rVV10": 0.94, "HSE06-D3(BJ)": 0.91, "rev-vdW-DF2": 0.87, "RPBE": 0.6, "ωB97M-V on a cluster": 0.94}, "agreement": "The slab's 3 methods with dispersion span 0.07 eV, or 7% of r²SCAN+rVV10's value.", "zero_point_term_to_add_eV": {"r²SCAN+rVV10": -0.08}}, {"quantity": "reaction energy"}, {"quantity": "reaction energy before anything leaves"}, {"quantity": "desorption energy of what leaves", "definition": "The energy of the products apart less that of the path's end. It includes the surface's relaxation afterwards, and no barrier to it was searched for.", "eV": {"r²SCAN+rVV10": 0.94, "HSE06-D3(BJ)": 0.91, "rev-vdW-DF2": 0.87, "RPBE": 0.6, "ωB97M-V on a cluster": 0.94}, "agreement": "The slab's 3 methods with dispersion agree on the sign, and span 0.07 eV, or 7% of r²SCAN+rVV10's value. RPBE, without dispersion, has the same sign as r²SCAN+rVV10.", "zero_point_term_to_add_eV": {"r²SCAN+rVV10": -0.08}}], "rate_constants": {"about": "log₁₀ of rates in s⁻¹ over one saddle at one site, by harmonic transition-state theory. Each takes its method's energies, and r²SCAN+rVV10's quantum vibrations of the atoms that the zero-point terms cover, with those under 50 cm⁻¹ raised to that. The spread is that of the methods with dispersion. It isn't the whole error, since tunnelling, other paths, anharmonic motion and the other atoms' entropy are left out. None is given where a barrier is too low for the theory, or from a molecule that the method binds by under 3kT. They haven't been checked against measurements, and aren't rates of growth or etching.", "tables": [{"of": "Backwards from the path's end over the saddle. The molecule can desorb instead, so this doesn't rank gases by how readily they react.", "rates": [{"celsius": 100, "log10_per_second": {"r²SCAN+rVV10": 10.8, "HSE06-D3(BJ)": 10.7, "rev-vdW-DF2": 10.9, "RPBE": 9.8, "ωB97M-V on a cluster": 10.2}, "spread_in_decades": 0.7}, {"celsius": 200, "log10_per_second": {"r²SCAN+rVV10": 11.1, "HSE06-D3(BJ)": 11.1, "rev-vdW-DF2": 11.2, "RPBE": 10.4, "ωB97M-V on a cluster": 10.7}, "spread_in_decades": 0.5}, {"celsius": 300, "log10_per_second": {"r²SCAN+rVV10": 11.3, "HSE06-D3(BJ)": 11.3, "rev-vdW-DF2": 11.4, "RPBE": 10.7, "ωB97M-V on a cluster": 11.0}, "spread_in_decades": 0.4}, {"celsius": 400, "log10_per_second": {"r²SCAN+rVV10": 11.5, "HSE06-D3(BJ)": 11.5, "rev-vdW-DF2": 11.6, "RPBE": 11.0, "ωB97M-V on a cluster": 11.2}, "spread_in_decades": 0.4}]}]}, "notes": ["A separate search over sites and conformers found no product of this equation alone that lies more than 0.05 eV below this path's.", "HSE06-D3(BJ)'s exact exchange is on VASP's coarser grid (PRECFOCK = Fast). "], "states": {"about": "All of these are r²SCAN+rVV10's, unless a key names another method. An atom's number is its place in the cell, and a bonded neighbour is any atom within about 1.3 times the sum of the covalent radii, which at a saddle can be a mere contact. Energies count from the surface before the step, with any arriving gas far away. An imaginary wavenumber is from DFT's curvature along a direction that the optimiser's model gave, so its size is roughly a lower limit. Stiff vibrations are the harmonic ones above 1300 cm⁻¹, of the atoms around the reacting bonds alone. A slab's gap and edges are those of the whole thin slab at its k-points, surface states and underside included, so they aren't the material's own. Where a molecule has no bound empty level, its LUMO is a state of its box. The dipole is the whole cell's, and is positive where its positive end is on top. Bader's charges are from VASP's smooth valence density, in basins that critic2 found, and in tests lay up to 0.23 e from those of our DFT code (about 6% of Si's, and 10% of H's). ", "in_order": [{"state": "the surface before the step", "is": "a minimum", "energy_eV": 0.0, "lengths_Å": {"H95–O100": 3.82, "O98–H95": 1.01, "La99–O100": 2.12}, "stiff_vibrations_per_cm": [2257, 2872, 3865], "bonded_neighbours_Å": {"H95": "O98 1.01, La99 2.60", "O98": "H95 1.01, Si79 1.63, La99 2.61", "La99": "O100 2.12, O94 2.30, O103 2.46, O98 2.61, O92 2.68, O96 2.81, O78 3.05, H104 2.58, H95 2.60", "O100": "H102 0.96, La99 2.12"}, "bader_charges_e": {"H95": 0.69, "O98": -1.52, "La99": 2.23, "O100": -1.35}, "gap_eV": {"r²SCAN+rVV10": 5.46, "HSE06-D3(BJ)": 6.5}, "band_edges_from_the_vacuum_eV": {"r²SCAN+rVV10": {"highest_filled": -7.19, "lowest_empty": -1.73}, "HSE06-D3(BJ)": {"highest_filled": -8.05, "lowest_empty": -1.55}}, "dipole_e_Å": -0.34}, {"state": "the path's start", "is": "a minimum", "energy_eV": -0.33, "lengths_Å": {"H95–O100": 1.66, "O98–H95": 1.01, "La99–O100": 2.24}, "stiff_vibrations_per_cm": [2949, 3677, 3872], "bonded_neighbours_Å": {"H95": "O98 1.01, La99 2.57", "O98": "H95 1.01, Si79 1.63, La99 2.62", "La99": "O100 2.24, O94 2.27, O92 2.32, O103 2.58, O98 2.62, O96 2.85, H95 2.57, Si71 3.14", "O100": "H102 0.96, La99 2.24"}, "bader_charges_e": {"H95": 0.7, "O98": -1.52, "La99": 2.24, "O100": -1.37}, "gap_eV": {"r²SCAN+rVV10": 5.58, "HSE06-D3(BJ)": 6.48}, "dipole_e_Å": -0.27, "other_bonds_since_the_reactants": "O103–H104 formed, and O92–H104 parted"}, {"state": "the saddle", "is": "a saddle", "energy_eV": -0.29, "lengths_Å": {"H95–O100": 1.31, "O98–H95": 1.13, "La99–O100": 2.33}, "angles_deg": {"O98–H95–O100": 151, "La99–O100–H95": 80}, "imaginary_wavenumber_per_cm": 407, "stiff_vibrations_per_cm": [1718, 3681, 3877], "bonded_neighbours_Å": {"H95": "O98 1.13, La99 2.46", "O98": "H95 1.13, Si79 1.61, La99 2.56", "La99": "O94 2.25, O92 2.30, O100 2.33, O98 2.56, O103 2.56, O96 2.86, O65 3.05, H95 2.46, Si71 3.13", "O100": "H102 0.96, La99 2.33"}, "bader_charges_e": {"H95": 0.66, "O98": -1.52, "La99": 2.25, "O100": -1.35}, "gap_eV": {"r²SCAN+rVV10": 5.77, "HSE06-D3(BJ)": 6.81}, "dipole_e_Å": -0.18, "other_bonds_since_the_reactants": "O103–H104 formed, and O92–H104 parted"}, {"state": "the path's end", "is": "a minimum", "energy_eV": -0.52, "lengths_Å": {"H95–O100": 0.99, "O98–H95": 1.73, "La99–O100": 2.59}, "stiff_vibrations_per_cm": [1587, 3240, 3676, 3841], "bonded_neighbours_Å": {"H95": "O100 0.99, La99 2.65", "O98": "Si79 1.59, La99 2.35", "La99": "O94 2.23, O92 2.31, O98 2.35, O103 2.55, O100 2.59, O96 2.96, O65 3.03, H95 2.65, Si71 3.13", "O100": "H102 0.96, H95 0.99, La99 2.59"}, "bader_charges_e": {"H95": 0.7, "O98": -1.53, "La99": 2.24, "O100": -1.35}, "gap_eV": {"r²SCAN+rVV10": 5.6, "HSE06-D3(BJ)": 6.58}, "dipole_e_Å": 0.11, "other_bonds_since_the_reactants": "O103–H104 formed, and O92–H104 parted"}, {"state": "the surface after the step", "is": "a minimum", "stiff_vibrations_per_cm": [3676], "bonded_neighbours_Å": {"O98": "Si79 1.59, La99 2.25", "La99": "O94 2.21, O98 2.25, O92 2.32, O103 2.54, O96 2.99, O65 3.01, Si71 3.13"}, "bader_charges_e": {"O98": -1.51, "La99": 2.22}, "gap_eV": {"r²SCAN+rVV10": 5.5, "HSE06-D3(BJ)": 6.39}, "band_edges_from_the_vacuum_eV": {"r²SCAN+rVV10": {"highest_filled": -7.07, "lowest_empty": -1.57}, "HSE06-D3(BJ)": {"highest_filled": -7.92, "lowest_empty": -1.53}}, "dipole_e_Å": -0.09, "other_bonds_since_the_reactants": "O103–H104 formed, and O92–H104 parted"}, {"state": "the leaving gas", "is": "a molecule of H₂O", "lengths_Å": {"H95–O100": 0.96}, "stiff_vibrations_per_cm": [1635, 3783, 3887], "bonded_neighbours_Å": {"H95": "O100 0.96", "O100": "H95 0.96, H102 0.96"}, "bader_charges_e": {"H95": 0.62, "O100": -1.25}, "homo_lumo_gap_eV": {"r²SCAN+rVV10": 7.19, "HSE06-D3(BJ)": 7.96}}]}, "structures": {"about": "Positions in Å of the reacting groups and the atoms that hold them, with the vacuum along +z. The slab is periodic in its plane, so two bonded atoms may be printed a cell apart. The minima and saddles are r²SCAN+rVV10's.", "the path's start": "Si79 11.25 6.64 14.88; H95 11.51 5.46 16.88; O98 11.78 5.50 15.91; La99 10.63 3.16 16.16; O100 10.81 4.44 17.99; H102 10.84 4.65 18.92", "the saddle": "Si79 11.27 6.61 14.91; H95 11.41 5.33 17.01; O98 11.76 5.49 15.94; La99 10.67 3.18 16.09; O100 10.87 4.58 17.94; H102 10.94 4.89 18.84", "the path's end": "Si79 11.29 6.55 14.94; H95 11.61 5.12 17.69; O98 11.66 5.40 15.98; La99 10.71 3.25 16.04; O100 11.28 4.40 18.29; H102 11.87 4.33 19.04"}, "notes_on_the_results": {"doubts": ["By the path's start, O92–H104 parted too. The equation doesn't show that, and the energies include it."]}, "run_times": ["search for the lowest product with the learned potential PET-MAD and D3(BJ), 4 runs (105 to 132 atoms): 402 to 811 s each on 16 vCPUs (AMD EPYC, Intel Xeon).", "first guesses at the step's saddles with the learned potential PET-MAD and D3(BJ), 4 runs (105 to 132 atoms): 365 to 717 s each on 16 vCPUs (AMD EPYC, Intel Xeon).", "relaxations with a learned potential, and not DFT, 4 runs (102 to 121 atoms): 20 to 62 s each on one shared H100.", "checks of the proposed structures with the learned potential PET-MAD and D3(BJ), 5 runs (105 to 132 atoms): 75 to 228 s each on 8 vCPUs (AMD EPYC, Intel Xeon).", "search for the step's paths with the learned potential PET-MAD and D3(BJ) (105 atoms): 2,792 s on 16 vCPUs (Intel Xeon).", "searches for saddles and their ends with a learned potential, and not DFT, 3 runs (105 atoms): 25 to 113 s each on one shared H100.", "single points of a molecule or a capped cluster in HSE06-D3(BJ), ωB97M-V, r²SCAN+rVV10, in a triple-zeta basis, in PySCF, 5 runs (26 to 29 atoms): 350 to 1,946 s each on 16 vCPUs (AMD EPYC).", "single points of a molecule or a capped cluster in HSE06-D3(BJ), ωB97M-V, r²SCAN+rVV10, in a triple-zeta basis, in PySCF (3 atoms): 11 s on 8 vCPUs (AMD EPYC)."]}